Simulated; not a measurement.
{"formula": "NiCrO4", "space_group": "C2/m", "property": "relaxed structure and formation energy", "method": {"name": "r²SCAN+U (U = 2.4 eV on Ni and 1 eV on Cr)", "program": "dft", "known_error": "On oxides and halides with a U in our tests, it missed measured formation enthalpies by 0.03 eV per atom and volumes by 1% on average. Its competing phases and elements may have used any of our builds. Put on one zero, their energies agreed within 0.13 meV per atom in nine of ten, but about one magnetic run in fifty ended in another state."}, "notes": ["The hull is built from a list of measured and predicted phases of these elements, in the same method. Most of those were relaxed by a learned potential and then loosely by DFT, which in a few left the potential's cell as it was.", "The energies of the metals with a U, and of O₂, F₂ and Cl₂, each have a shift that is fitted to measured formation enthalpies.", "A label such as Ni1 counts that element's sites, in the structure's order.", "The formation energy is relative to Ni's fitted energy, Cr's fitted energy and O₂'s fitted energy.", "In our tests on oxides of divalent Mn or Ni, the gap in r²SCAN with a U was mostly too narrow, by up to 1.8 eV.", "r²SCAN+U can choose the wrong magnetic order, or give one to a crystal that really has none."], "values": {"formation_energy_eV_per_atom": -1.544, "energy_above_hull_meV_per_atom": 20, "band_gap_eV": 2.19, "gap_is_direct": false, "least_direct_gap_eV": 2.23, "density_g_per_cm3": 4.08, "volume_Å3_per_atom": 11.86, "magnetic_order": "ferromagnetic", "kind_of_order_is_decided_in_this_method": true, "net_moment_μB_per_formula_unit": 2.0, "dimensions_of_bonding": 3, "is_polar": false, "nearest_neighbours_Å": {"Cr–O": 1.61, "Ni–O": 1.98}, "neighbours": {"Ni1 and Ni2": "6 O at 1.98 to 2.10 Å [NiO₆ octahedron, angles 80 to 100°]", "Cr1 and Cr2": "4 O at 1.61 to 1.74 Å [CrO₄ tetrahedron, angles 106 to 115°]", "O1": "1 Cr at 1.74 Å and 3 Ni (2 at 2.09 and 1 at 2.10 Å)", "O2, O4 and O5": "1 Cr at 1.61 to 1.62 Å and 1 Ni at 1.98 to 2.02 Å (Cr–O–Ni 160 to 164°)", "O3": "1 Cr at 1.68 Å and 2 Ni at 2.04 and 2.05 Å"}, "shortest_distances_of_other_pairs_Å": {"Ni–Ni": 3.15, "Ni–Cr": 3.28}, "lowest_mixture_of_other_formulas": [{"formula": "Cr5O12", "space_group": "Pbcn", "share_of_atoms": 0.567, "formation_energy_eV_per_atom": -1.84, "structure_is_from": "the Materials Project"}, {"formula": "Ni7O8", "space_group": "Fm-3m", "share_of_atoms": 0.357, "formation_energy_eV_per_atom": -1.166, "structure_is_from": "our own calculations"}, {"formula": "O2", "share_of_atoms": 0.076}], "energy_above_that_mixture_meV_per_atom": -85}, "measured": ["Measured on CrNiO4 (Cmcm): volume 11.57 Å³/atom (diffraction).", "Measured on CrNiO4 (Cmcm): volume 11.51 Å³/atom (diffraction)."], "structure": {"cell": {"a": 9.794, "b": 8.976, "c": 6.688, "beta": 104.53}, "sites": [["Ni", "4g", 0, 0.1782, 0], ["Ni", "4i", 0.2031, 0, 0.361], ["Cr", "4h", 0, 0.2553, 0.5], ["Cr", "4i", 0.2767, 0, 0.9094], ["O", "4i", 0.1418, 0, 0.037], ["O", "4i", 0.2151, 0, 0.6617], ["O", "8j", 0.0441, 0.1542, 0.3137], ["O", "8j", 0.1348, 0.349, 0.0212], ["O", "8j", 0.1363, 0.3536, 0.6071]], "relaxed_in": "r²SCAN+U (U = 2.4 eV on Ni and 1 eV on Cr)", "before_relaxation": {"source": "a guess, made by putting other elements into another crystal's structure, and relaxing or resizing it with learned potentials", "space_group": "C2/m", "cell": {"a": 9.565, "b": 8.917, "c": 7.081, "beta": 109.07}, "sites": [["Ni", "4g", 0, 0.1795, 0], ["Ni", "4i", 0.2035, 0, 0.3732], ["Cr", "4h", 0, 0.254, 0.5], ["Cr", "4i", 0.2721, 0, 0.9024], ["O", "4i", 0.1332, 0, 0.0131], ["O", "4i", 0.2214, 0, 0.6559], ["O", "8j", 0.0479, 0.1591, 0.3212], ["O", "8j", 0.1365, 0.3464, 0.0207], ["O", "8j", 0.1412, 0.3557, 0.6219]]}}, "notes_on_the_results": {"notes": ["DFT reaches this structure both by itself and after a learned potential has taken the relaxation's first steps. No distortion of lower symmetry was looked for, except any that an order of spins or orbitals brings, so the crystal may be unstable against one.", "Through its 6 O, Ni1 shares edges with 3 Ni, and corners with 6 Cr. Through its 6 O, Ni2 shares edges with 2 Ni, and corners with 6 Cr. Through its 4 O, each Cr shares corners with 6 Ni.", "The crystal lies 20 meV per atom above another structure of this formula, a measured one (COD 1008082) in space group Cmcm. That structure has a formation energy of −1.564 eV per atom and 11.6 Å³ per atom, and is listed with 12 atoms in its primitive cell. On its own mesh of k-points, that structure's gap is 2.2 eV in r²SCAN+U (a full calculation may find another magnetic order, and a gap that differs by about 1 eV).", "Occupations of the d shells' natural orbitals, out of 1 for each spin, with U = 1 eV on Cr and 2.4 eV on Ni: Ni1, majority 1.00, 0.99 × 2, 0.98 × 2 and minority 0.99 × 3, 0.14 × 2; Ni2, majority 0.99 × 3, 0.98 × 2 and minority 0.99 × 2, 0.98, 0.14 × 2; Cr1, majority 0.45, 0.44 × 3, 0.43 and minority 0.44, 0.43, 0.42, 0.41 × 2; Cr2, majority 0.45 × 2, 0.43 × 3 and minority 0.44 × 2, 0.43, 0.42, 0.41.", "The band gap runs from the top of the valence bands at a point near k = (0.66, 0.04, 0.27) in the majority spin to the bottom of the conduction bands at the zone-boundary point k = (1, 0, 0) in the other. The least direct gap within one spin lies at the zone-boundary point k = (1, 0, −0.5). Here k is in the reciprocal axes of the conventional cell."]}, "run_times": {"relaxation_and_ground_state": ["The learned potential PET-OMat, first guess at the structure, which DFT may not use (24 atoms): 15 s on 4 vCPUs (AMD EPYC).", "r²SCAN+U single point, 25 runs (spin-polarised): from 7 s (24 atoms, 45 k-points) to 61 s (24 atoms, 144 k-points) on 16 vCPUs, summing to 6.9 min.", "r²SCAN+U single point, 9 runs (24 atoms, light settings): from 11 s (24 k-points) to 24 s (24 k-points, spin-polarised) on 4 vCPUs (Intel Xeon), summing to 2.7 min.", "r²SCAN+U relaxation, 3 runs (24 atoms, spin-polarised): from 7 s (24 k-points, 2 steps) to 16 s (45 k-points, 6 steps) on 16 vCPUs (AMD EPYC), summing to 33 s.", "r²SCAN+U single point with band energies, 3 runs (24 atoms, 144 k-points, spin-polarised): from 15 s (bands at 15 k-points) to 67 s (bands at 87 k-points) on 16 vCPUs, summing to 1.7 min.", "Together these used 2.6 vCPU-hours."]}}